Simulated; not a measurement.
{"material": "amorphous SiO₂/largely crystalline HfO₂ with an oxide layer of 75% Ca and 25% P", "family": "dipole layers between amorphous silica and largely crystalline hafnia", "design": {"dopant": "P", "codopant": "Ca", "share": 75}, "added_cations_1e14_per_cm2": {"Ca": 5.44, "P": 1.81}, "method": "Learned potentials made this structure. NEP89 quenched the two films, and PET-MAD relaxed them, and then, with every mass set to 25 u, melted the middle of the stack at 5000 K, held it at 3200 K for 4.5 ps, cooled it to 1400 K in 9 ps and then to 100 K, and relaxed it. r²SCAN at 500 eV (PAW, Γ point, dipole correction) then relaxed it for up to 12 steps, towards 0.12 eV/Å. Atoms tagged 0 stayed where the potentials put them, and those tagged 2 moved as one body. The undoped stacks' and crystalline oxides' values were calculated beforehand in the DFT code, with the same PAW files. A threshold shift is the vacuum step of a blank, which is the same stack with a layer of HfO₂, less this stack's. In trials with P alone, no chain of bonds joined the silica to the hafnia in 3 of 16 cells. The shift of such a cell is that of two separate faces with the oxide between them, and not of a bonded gate stack.", "check_against_measurements": "This method missed its check: for six elements, differences between mean shifts were 0.32 V off, where 0.25 was allowed and predicting no change gives 0.44. That supports a large change's direction, and not its size. The other quantities are unchecked. No measured shift was compared for Ca. No measured shift was compared for P.", "limits": "There is no silicon channel, gate metal or fixed charge, and the layer was put at the interface by hand. The potentials have no explicit long-range electrostatics. PET-MAD's energies favour large dipoles more than r²SCAN's do, so it probably exaggerates differences between layers. The slab's free faces can set its gap. The melt's height is fixed by an assumed volume for each oxide, which the added thickness mostly repeats.", "note": "This is one small glass. Its step scatters from glass to glass by 0.6 to 1.2 V, depending on the layer, so only the mean of many is a prediction. A state's shares are as the DFT code divides it among the atoms, and another division would give other shares.", "zero_of_the_shifts": "The blank only adds HfO₂ to HfO₂, which should shift nothing, yet its vacuum step lies 0.26 ± 0.05 V from that of the stack with no layer, for an unknown cause. So the zero of these shifts is unsure by about that much, and those from the blank were mostly more negative than the measured ones.", "threshold_shift_of_all_cells_V": {"mean": -0.69, "standard_error": 0.088, "cells": 128, "mean_from_the_stack_with_no_layer": -0.425}, "r2SCAN": {"vacuum_step_hafnia_less_silica_eV": -1.479, "slab_gap_eV": 4.151, "highest_filled_state_shares": {"Si": 0.03, "O": 0.94, "Hf": 0.01, "Ca": 0.02, "P": 0.0}, "lowest_empty_state_shares": {"Si": 0.0, "O": 0.4, "Hf": 0.6, "Ca": 0.0, "P": 0.0}, "threshold_shift_V": 0.858, "largest_force_left_eV_per_angstrom": 0.112, "dopants": {"Ca": {"effective_coordination_number": 4.79, "oxygen_bond_angstrom": 2.357, "share_of_its_oxygens_on_Si": 0.41, "share_of_its_oxygens_on_Hf": 0.5}, "P": {"effective_coordination_number": 3.92, "oxygen_bond_angstrom": 1.546, "share_of_its_oxygens_on_Si": 0.0, "share_of_its_oxygens_on_Hf": 0.5}}, "Si_O_Si_bridges": 44, "oxygens_on_one_Si": 8, "O_O_bonds": 0}, "structure_from_the_learned_potentials": {"cell_angstrom": [10.5, 10.5, 29.0], "elements": "Si O O Si Si O O O O Si O O O Si O Si O Si O O O O Si O Si Si Si Si O O Si O O O Si Si Si Si O O O O Si O O O Si O O O O O O O O Si O O O O O O O O O Si O Si O Si O Si O O O Hf O O Hf O Hf Hf Hf O O Hf Hf O Hf O O O Hf O Hf O O O O O Hf Hf O O Hf O Hf O O O O O O Hf Hf O O Hf O O O O O Hf O Hf O O O Hf O Hf O O O Hf Hf O O Hf O O O O O O O O O O Ca P P O O Ca Ca O Ca O Ca O Ca", "tags": "0111101011101010110111000111001100110100100001010011111111011110001000012122112121212112222112111121222122111121111221221211222222122112121121211111111111111111111", "positions_angstrom": [[6.169, 8.598, 8.429], [0.802, 9.852, 11.612], [9.844, 3.214, 9.585], [9.776, 9.926, 11.065], [7.457, 5.509, 11.389], [3.147, 6.063, 6.669], [3.49, 5.336, 10.377], [7.966, 6.501, 5.926], [5.432, 8.534, 9.923], [7.397, 10.126, 13.161], [10.432, 1.485, 15.559], [3.481, 0.656, 8.089], [7.283, 6.297, 12.774], [1.668, 5.991, 7.36], [6.178, 10.041, 12.079], [1.436, 3.488, 6.06], [2.865, 7.351, 14.523], [2.279, 10.413, 12.036], [7.749, 8.847, 8.62], [3.757, 3.222, 11.751], [5.119, 0.773, 10.124], [2.421, 7.137, 11.761], [9.06, 3.06, 6.406], [9.16, 4.525, 7.05], [2.323, 1.757, 8.277], [10.283, 4.152, 10.842], [6.383, 7.296, 13.675], [2.106, 6.216, 10.415], [2.502, 4.258, 5.047], [5.231, 5.897, 5.269], [8.582, 7.673, 9.402], [8.82, 4.575, 11.469], [0.892, 1.212, 8.798], [1.892, 6.64, 8.839], [5.077, 9.821, 10.924], [0.242, 0.219, 16.443], [6.396, 6.218, 6.413], [3.466, 6.988, 13.07], [6.425, 4.864, 7.35], [9.197, 1.808, 7.439], [7.319, 8.636, 13.915], [5.918, 7.503, 7.269], [6.14, 3.351, 6.774], [2.119, 2.193, 6.724], [5.834, 2.175, 7.843], [2.706, 2.964, 9.316], [3.899, 4.96, 5.697], [4.952, 7.741, 13.004], [10.445, 3.09, 5.466], [4.702, 3.563, 6.024], [4.02, 5.434, 12.957], [2.4, 1.168, 11.047], [0.64, 5.509, 10.635], [1.011, 3.253, 11.586], [6.269, 6.675, 15.141], [2.458, 2.728, 10.91], [6.016, 4.703, 11.2], [9.316, 0.608, 9.993], [7.493, 2.953, 5.891], [3.682, 2.896, 18.078], [7.635, 6.621, 10.22], [9.594, 8.452, 10.373], [2.386, 0.361, 13.568], [9.209, 6.753, 8.257], [0.376, 6.528, 6.439], [5.028, 0.92, 8.508], [8.807, 10.117, 12.339], [9.854, 1.72, 8.922], [5.696, 10.062, 8.008], [9.309, 6.097, 6.809], [1.32, 4.409, 7.42], [4.421, 4.698, 11.564], [7.315, 10.059, 22.135], [7.503, 8.536, 18.22], [2.061, 2.323, 23.901], [5.566, 3.694, 22.425], [7.27, 5.838, 18.179], [0.277, 8.52, 18.415], [3.817, 6.278, 23.528], [2.103, 8.608, 20.332], [2.065, 3.693, 22.428], [5.741, 9.966, 18.238], [9.064, 8.945, 22.428], [5.66, 0.888, 19.953], [5.568, 5.133, 23.951], [7.373, 1.953, 19.815], [0.25, 7.177, 19.905], [7.314, 7.533, 21.944], [0.317, 6.28, 23.528], [0.312, 7.532, 21.944], [9.065, 7.574, 23.901], [5.462, 8.638, 19.925], [2.042, 9.752, 18.622], [5.567, 10.383, 23.951], [1.908, 4.648, 18.513], [3.048, 8.026, 18.016], [8.96, 6.105, 20.074], [9.129, 0.841, 20.059], [2.062, 7.573, 23.903], [0.312, 0.6, 18.119], [2.064, 8.944, 22.429], [7.317, 6.279, 23.527], [3.81, 7.532, 21.945], [5.234, 9.085, 16.574], [0.315, 1.03, 23.526], [0.315, 10.057, 22.137], [0.346, 1.999, 19.865], [3.833, 5.574, 18.234], [3.798, 0.195, 18.442], [0.231, 5.845, 18.374], [0.311, 2.281, 21.941], [3.346, 2.367, 15.613], [9.056, 3.391, 20.294], [9.046, 4.608, 18.591], [7.251, 7.242, 19.793], [9.065, 10.383, 23.951], [3.808, 2.281, 21.942], [5.674, 4.612, 18.585], [0.317, 4.809, 22.138], [2.066, 10.382, 23.952], [2.003, 0.805, 20.067], [5.562, 2.324, 23.897], [2.031, 6.044, 20.048], [3.732, 7.165, 19.76], [2.068, 5.131, 23.953], [3.816, 1.03, 23.526], [9.062, 2.324, 23.897], [3.815, 4.808, 22.138], [5.563, 7.574, 23.899], [9.065, 3.695, 22.425], [7.37, 3.285, 18.301], [7.316, 1.031, 23.524], [3.814, 10.057, 22.138], [7.516, 0.602, 18.12], [2.154, 3.364, 20.209], [5.564, 8.945, 22.427], [3.82, 1.794, 19.865], [7.311, 2.284, 21.941], [5.497, 3.395, 20.206], [9.086, 9.82, 18.645], [9.066, 5.133, 23.951], [9.029, 8.63, 20.322], [7.316, 4.81, 22.136], [5.541, 6.108, 20.03], [3.594, 9.554, 11.555], [7.272, 0.764, 14.249], [0.304, 3.323, 18.412], [9.303, 4.29, 16.505], [5.215, 3.968, 16.538], [5.37, 1.457, 16.722], [1.268, 7.585, 16.266], [4.415, 2.657, 16.652], [10.426, 4.981, 15.657], [9.46, 9.693, 16.486], [9.983, 6.476, 15.559], [3.831, 10.462, 15.319], [7.97, 1.878, 15.995], [1.364, 4.974, 16.374], [8.038, 7.771, 16.051], [1.686, 9.927, 16.395], [4.425, 6.96, 16.271], [0.096, 4.281, 14.335], [1.452, 2.476, 14.236]]}, "structure_after_r2SCAN": {"cell_angstrom": [10.5, 10.5, 29.0], "elements": "Si O O Si Si O O O O Si O O O Si O Si O Si O O O O Si O Si Si Si Si O O Si O O O Si Si Si Si O O O O Si O O O Si O O O O O O O O Si O O O O O O O O O Si O Si O Si O Si O O O Hf O O Hf O Hf Hf Hf O O Hf Hf O Hf O O O Hf O Hf O O O O O Hf Hf O O Hf O Hf O O O O O O Hf Hf O O Hf O O O O O Hf O Hf O O O Hf O Hf O O O Hf Hf O O Hf O O O O O O O O O O Ca P P O O Ca Ca O Ca O Ca O Ca", "tags": "0111101011101010110111000111001100110100100001010011111111011110001000012122112121212112222112111121222122111121111221221211222222122112121121211111111111111111111", "positions_angstrom": [[6.169, 8.598, 8.429], [0.808, 9.803, 11.456], [9.846, 3.204, 9.575], [9.754, 9.895, 11.016], [7.455, 5.458, 11.324], [3.147, 6.063, 6.669], [3.507, 5.294, 10.33], [7.966, 6.501, 5.926], [5.403, 8.504, 9.891], [7.403, 10.067, 13.099], [10.303, 1.317, 15.367], [3.481, 0.656, 8.089], [7.288, 6.262, 12.693], [1.668, 5.991, 7.36], [6.222, 9.964, 11.988], [1.436, 3.488, 6.06], [2.847, 7.304, 14.398], [2.255, 10.369, 11.927], [7.749, 8.847, 8.62], [3.767, 3.178, 11.722], [5.12, 0.763, 10.12], [2.432, 7.12, 11.686], [9.06, 3.06, 6.406], [9.16, 4.525, 7.05], [2.323, 1.757, 8.277], [10.291, 4.114, 10.845], [6.364, 7.251, 13.568], [2.122, 6.169, 10.378], [2.502, 4.258, 5.047], [5.231, 5.897, 5.269], [8.55, 7.648, 9.391], [8.821, 4.548, 11.431], [0.892, 1.212, 8.798], [1.892, 6.64, 8.839], [5.075, 9.796, 10.884], [0.096, 0.029, 16.215], [6.396, 6.218, 6.413], [3.48, 6.952, 12.961], [6.425, 4.864, 7.35], [9.197, 1.808, 7.439], [7.314, 8.571, 13.838], [5.918, 7.503, 7.269], [6.14, 3.351, 6.774], [2.119, 2.193, 6.724], [5.834, 2.175, 7.843], [2.709, 2.974, 9.296], [3.899, 4.96, 5.697], [4.951, 7.709, 12.882], [10.445, 3.09, 5.466], [4.702, 3.563, 6.024], [4.027, 5.399, 12.894], [2.433, 1.135, 10.966], [0.674, 5.449, 10.624], [1.015, 3.186, 11.563], [6.211, 6.572, 15.0], [2.468, 2.697, 10.881], [6.024, 4.637, 11.148], [9.3, 0.582, 9.959], [7.493, 2.953, 5.891], [3.546, 2.694, 17.828], [7.593, 6.57, 10.153], [9.54, 8.404, 10.391], [2.265, 0.29, 13.461], [9.209, 6.753, 8.257], [0.376, 6.528, 6.439], [5.028, 0.92, 8.508], [8.844, 10.104, 12.33], [9.854, 1.72, 8.922], [5.696, 10.062, 8.008], [9.309, 6.097, 6.809], [1.32, 4.409, 7.42], [4.435, 4.644, 11.513], [7.154, 9.771, 21.875], [7.35, 8.316, 17.987], [1.901, 2.035, 23.641], [5.405, 3.407, 22.166], [7.132, 5.614, 17.941], [0.135, 8.29, 18.161], [3.656, 5.99, 23.268], [1.946, 8.346, 20.076], [1.904, 3.406, 22.168], [5.606, 9.746, 18.001], [8.904, 8.657, 22.168], [5.508, 0.646, 19.704], [5.407, 4.845, 23.692], [7.226, 1.708, 19.557], [0.112, 6.935, 19.639], [7.153, 7.245, 21.684], [0.156, 5.992, 23.268], [0.152, 7.244, 21.684], [8.904, 7.287, 23.641], [5.307, 8.382, 19.683], [1.897, 9.525, 18.385], [5.406, 10.095, 23.691], [1.767, 4.403, 18.252], [2.91, 7.8, 17.772], [8.822, 5.855, 19.823], [8.979, 0.587, 19.83], [1.901, 7.285, 23.643], [0.158, 0.382, 17.894], [1.904, 8.656, 22.17], [7.156, 5.992, 23.267], [3.649, 7.244, 21.685], [5.083, 8.912, 16.344], [0.154, 0.743, 23.266], [0.154, 9.77, 21.878], [0.192, 1.754, 19.607], [3.691, 5.342, 17.987], [3.645, -0.026, 18.194], [0.096, 5.616, 18.103], [0.15, 1.994, 21.682], [3.253, 2.202, 15.366], [8.903, 3.135, 20.038], [8.908, 4.387, 18.352], [7.103, 6.999, 19.542], [8.904, 10.095, 23.692], [3.648, 1.994, 21.682], [5.536, 4.377, 18.352], [0.156, 4.521, 21.878], [1.905, 10.094, 23.692], [1.847, 0.552, 19.83], [5.402, 2.037, 23.637], [1.88, 5.783, 19.792], [3.577, 6.909, 19.508], [1.907, 4.844, 23.693], [3.655, 0.743, 23.266], [8.902, 2.037, 23.637], [3.655, 4.52, 21.878], [5.402, 7.286, 23.64], [8.905, 3.408, 22.166], [7.241, 3.058, 18.046], [7.155, 0.743, 23.264], [3.654, 9.77, 21.878], [7.38, 0.383, 17.882], [2.005, 3.104, 19.943], [5.404, 8.658, 22.167], [3.662, 1.546, 19.606], [7.15, 1.996, 21.681], [5.354, 3.138, 19.95], [8.938, 9.593, 18.408], [8.906, 4.845, 23.692], [8.879, 8.372, 20.063], [7.155, 4.522, 21.876], [5.395, 5.855, 19.789], [3.599, 9.527, 11.524], [7.188, 0.725, 14.14], [0.148, 3.095, 18.162], [9.138, 4.114, 16.253], [5.113, 3.773, 16.298], [5.238, 1.267, 16.519], [1.173, 7.419, 16.001], [4.305, 2.472, 16.415], [10.276, 4.775, 15.4], [9.341, 9.479, 16.256], [9.905, 6.282, 15.322], [3.71, 10.288, 15.13], [7.851, 1.853, 15.832], [1.214, 4.68, 16.095], [8.022, 7.532, 15.89], [1.546, 9.747, 16.176], [4.348, 6.779, 16.095], [-0.12, 4.101, 14.063], [1.329, 2.368, 14.097]]}, "run_times": ["melt and quench of 2 cells with the learned potential PET-MAD, 64 runs (163 atoms): 2,156 to 5,299 s each on 4 vCPUs (AMD EPYC, Intel Xeon).", "r²SCAN relaxation, 128 runs (163 atoms): 114 to 1,486 s each on 16 vCPUs (AMD EPYC, Intel Xeon).", "HSE06 single point, 4 runs (163 atoms): 415 to 686 s each on 16 vCPUs (AMD EPYC, Intel Xeon)."]}